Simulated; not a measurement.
{"material": "amorphous Si₇₅N₂₅ at 2.448 g/cm³", "family": "covalent amorphous films", "design": {"base": "Si", "second": "N", "second_percent": 25, "third": null, "third_percent": 0, "fourth": null, "fourth_percent": 0, "packing": 96}, "nominal_atomic_percent": {"N": 25.0, "Si": 75.0}, "method": "One cell of this glass, which learned potentials quenched from the melt and DFT then relaxed. One cell's values scatter about the glass's. Springs hindered gas molecules from forming while it was hot, and where there is Si they also hinder any O from bonding to C or H. The density is an input. So fast a quench leaves far more dangling bonds than a real film has, and the composition may really crystallise or unmix. VASP then calculated the cells in r²SCAN+rVV10 at one k-point, without spin. A cell counts as relaxed if no force is over 0.15 eV/Å. A learned potential proposes how the ions follow a strain or a field, and directions in which it slides are pinned. That can leave one cell's modulus a fifth too high. The moduli are Voigt's averages, an upper bound. Neighbours are counted within 0.4 Å of the sum of their covalent radii but not across four-membered rings, and their means are over the atoms other than hydrogen. The mean bond length averages each kind of bond's median, and leaves out bonds to hydrogen. The formation energy is from the elements' crystals and molecules, whose runs had their own cutoff and k-meshes, with no correction. The electrons' responses are plain r²SCAN's. The spectrum is of independent electrons on a finer mesh, with the empty bands raised by HSE06's shift. The index is at 633 nm, from ε∞ in a finite field, with that spectrum's dispersion. A defect's absorption can pull a cell's index below √ε∞.", "check_against_measurements": {"summary": "Against measurements on deposited films, at their measured densities, this method's mean error, and its root-mean-square error in a change, were: Young's modulus 15% high and 31% (9 cases, and 4 with no value); index 31% high and 76% (10 cases, and 7 with no value); dielectric constant κ 4% low and 23% (13 cases, and 1 with no value). Over amorphous materials of all sorts, they were 1% high and 2% for 50 bond lengths, and 1% high and 13% for 53 coordination numbers. The index did no better than predicting no change. No formation energy or thermal conductivity was compared.", "properties": {"Young's modulus": {"bar": "missed, with an error in a change of 31%, against a bar of 22% and 143% for predicting no change", "least_change_taken_as_resolved": "37%"}, "dielectric constant κ": {"bar": "missed, with an error in a change of 23%, against a bar of 15% and 40% for predicting no change", "least_change_taken_as_resolved": "27%"}, "mean bond length": {"bar": "missed, with an error in a change of 2.7% among films, against a bar of 2% and 22% for predicting no change", "least_change_taken_as_resolved": "4%"}, "mean coordination number": {"bar": "missed, with an error in a change of 13% (15% among films), against a bar of 10% and 69% for predicting no change", "least_change_taken_as_resolved": "17%"}}, "failed": {"refractive index": "an error in a change of 76%, against a bar of 3.5% and 18% for predicting no change"}}, "atoms_in_the_cell": {"N": 24, "Si": 73}, "density_g_per_cm3": 2.448, "youngs_modulus_gpa": 137.14, "mean_coordination": 3.711, "mean_bond_length_angstrom": 2.13, "formation_energy_ev_per_atom": -0.248, "pressure_gpa": -2.395, "bulk_modulus_gpa": 85.96, "shear_modulus_gpa": 55.563, "failures": [], "structure_from_the_learned_potential": {"cubic_cell_side_angstrom": 11.742, "positions_angstrom": {"N": [[4.411, 10.294, 6.516], [2.181, 0.187, 5.847], [4.005, 1.337, 7.462], [11.646, 10.336, 5.537], [11.275, 1.245, 6.499], [7.341, 11.535, 8.768], [2.412, 9.48, 4.629], [4.501, 11.338, 4.007], [6.452, 1.735, 5.313], [8.216, 11.674, 11.31], [10.626, 10.153, 10.587], [8.077, 11.275, 6.028], [0.557, 11.078, 8.264], [4.083, 2.243, 4.719], [9.202, 8.825, 5.246], [0.97, 10.54, 2.588], [1.735, 2.861, 6.369], [9.919, 0.71, 9.108], [8.606, 2.044, 7.044], [8.684, 10.804, 3.375], [6.49, 9.464, 4.714], [7.675, 2.396, 9.75], [6.939, 9.206, 7.498], [9.751, 10.019, 7.775]], "Si": [[4.253, 3.487, 11.162], [0.724, 0.446, 2.061], [1.049, 2.363, 3.344], [5.76, 10.987, 9.39], [3.554, 1.811, 0.868], [3.36, 5.309, 0.706], [4.981, 2.81, 7.831], [9.681, 10.904, 0.185], [6.555, 5.566, 9.519], [11.198, 3.853, 8.598], [4.242, 5.004, 2.876], [1.265, 8.091, 9.026], [8.299, 0.775, 9.806], [6.537, 9.474, 1.516], [5.364, 1.093, 4.085], [9.923, 3.352, 0.943], [10.314, 1.052, 1.5], [2.96, 1.712, 6.143], [0.445, 7.692, 0.986], [4.688, 0.09, 11.324], [8.1, 10.086, 4.81], [3.34, 10.75, 5.234], [10.106, 5.712, 7.699], [9.294, 7.84, 3.763], [7.794, 5.121, 7.634], [11.539, 7.696, 3.263], [11.257, 8.461, 10.685], [5.734, 9.145, 6.245], [7.513, 3.556, 1.159], [10.489, 9.251, 6.339], [6.29, 8.693, 9.073], [5.332, 9.829, 3.463], [3.865, 7.443, 0.006], [6.576, 5.466, 2.194], [1.515, 5.964, 5.912], [8.786, 0.819, 3.299], [10.699, 10.894, 8.981], [8.774, 9.58, 2.113], [0.03, 7.399, 7.103], [2.561, 10.774, 11.325], [3.305, 8.574, 3.397], [8.231, 5.679, 3.953], [6.806, 1.497, 2.213], [7.441, 2.883, 8.07], [1.514, 1.115, 0.004], [3.343, 2.862, 3.146], [3.406, 6.503, 4.534], [2.991, 6.586, 9.708], [4.052, 11.318, 7.902], [5.022, 6.925, 6.156], [10.112, 4.569, 5.353], [2.044, 10.356, 8.975], [10.92, 4.624, 10.859], [6.644, 5.357, 5.619], [1.594, 4.141, 7.54], [9.853, 6.675, 10.089], [6.645, 3.49, 10.735], [10.197, 1.82, 7.761], [5.513, 3.199, 5.62], [0.154, 2.608, 5.539], [8.062, 10.523, 7.572], [3.394, 4.217, 9.06], [7.639, 7.337, 10.523], [8.082, 1.202, 5.615], [0.0, 4.163, 2.287], [4.879, 6.895, 8.502], [0.566, 11.578, 6.553], [0.988, 5.396, 0.535], [1.98, 9.409, 1.511], [0.05, 5.572, 4.161], [6.756, 11.566, 0.557], [0.761, 9.701, 4.135], [6.174, 7.34, 0.619]]}}, "structure_relaxed_by_dft": {"cubic_cell_side_angstrom": 11.742, "positions_angstrom": {"N": [[4.406, 10.311, 6.513], [2.173, 0.196, 5.835], [3.995, 1.337, 7.465], [11.632, 10.336, 5.529], [11.282, 1.255, 6.501], [7.327, 11.541, 8.781], [2.399, 9.489, 4.612], [4.507, 11.339, 3.993], [6.464, 1.743, 5.29], [8.215, 11.668, 11.312], [10.618, 10.145, 10.591], [8.062, 11.268, 6.028], [0.549, 11.077, 8.253], [4.089, 2.246, 4.714], [9.191, 8.808, 5.265], [0.945, 10.529, 2.572], [1.731, 2.877, 6.341], [9.915, 0.716, 9.112], [8.616, 2.046, 7.039], [8.672, 10.783, 3.38], [6.468, 9.461, 4.712], [7.661, 2.399, 9.745], [6.925, 9.212, 7.505], [9.741, 10.034, 7.775]], "Si": [[4.266, 3.555, 11.182], [0.761, 0.431, 2.034], [1.072, 2.343, 3.312], [5.745, 10.998, 9.427], [3.55, 1.86, 0.837], [3.409, 5.378, 0.735], [4.951, 2.833, 7.826], [9.688, 10.903, 0.191], [6.565, 5.568, 9.515], [11.19, 3.868, 8.604], [4.256, 5.01, 2.905], [1.261, 8.098, 9.007], [8.299, 0.781, 9.808], [6.547, 9.444, 1.511], [5.367, 1.096, 4.068], [9.924, 3.347, 0.958], [10.346, 1.058, 1.487], [2.958, 1.719, 6.133], [0.483, 7.665, 0.968], [4.664, 0.004, 11.435], [8.081, 10.066, 4.816], [3.333, 10.758, 5.222], [10.094, 5.723, 7.692], [9.301, 7.804, 3.803], [7.805, 5.146, 7.624], [11.54, 7.7, 3.24], [11.273, 8.457, 10.678], [5.717, 9.146, 6.254], [7.51, 3.55, 1.166], [10.48, 9.251, 6.353], [6.281, 8.692, 9.083], [5.33, 9.832, 3.448], [3.826, 7.523, 11.736], [6.569, 5.483, 2.193], [1.522, 5.983, 5.936], [8.817, 0.794, 3.301], [10.691, 10.898, 8.982], [8.794, 9.56, 2.117], [11.74, 7.398, 7.109], [2.563, 10.69, 11.303], [3.31, 8.582, 3.392], [8.22, 5.664, 3.963], [6.836, 1.492, 2.225], [7.436, 2.897, 8.055], [1.545, 1.082, 11.696], [3.36, 2.878, 3.127], [3.394, 6.52, 4.545], [2.947, 6.587, 9.71], [4.044, 11.327, 7.913], [5.001, 6.934, 6.175], [10.158, 4.555, 5.333], [2.037, 10.347, 8.955], [10.943, 4.587, 10.878], [6.63, 5.375, 5.63], [1.596, 4.132, 7.553], [9.857, 6.657, 10.118], [6.662, 3.512, 10.737], [10.207, 1.836, 7.772], [5.512, 3.196, 5.627], [0.164, 2.587, 5.5], [8.05, 10.532, 7.581], [3.362, 4.219, 9.102], [7.645, 7.349, 10.519], [8.087, 1.195, 5.616], [0.031, 4.163, 2.29], [4.854, 6.873, 8.516], [0.565, 11.582, 6.543], [1.028, 5.359, 0.526], [1.996, 9.387, 1.507], [0.081, 5.597, 4.166], [6.786, 11.553, 0.597], [0.744, 9.711, 4.125], [6.155, 7.326, 0.591]]}}, "run_times": ["melt and quenches on learned NEPs in LAMMPS, and an anneal on PET-MAD-S 1.6, 6 runs (97 to 103 atoms): 4,269 to 5,454 s each on 4 vCPUs (AMD EPYC).", "r²SCAN+rVV10 relaxation in VASP, 6 runs (97 to 103 atoms): 321 to 2,234 s each on 16 vCPUs (AMD EPYC).", "r²SCAN response to a field in VASP, 4 runs (97 to 103 atoms): 1,208 to 2,361 s each on 16 vCPUs (AMD EPYC, Intel Xeon).", "r²SCAN+rVV10 force constants in VASP, 3 runs (97 to 103 atoms): 583 to 1,027 s each on 16 vCPUs (AMD EPYC).", "r²SCAN+rVV10 elastic constants in VASP, 6 runs (97 to 103 atoms): 818 to 1,535 s each on 16 vCPUs (AMD EPYC).", "HSE06 levels in VASP, 4 runs (97 to 103 atoms): 105 to 157 s each on 16 vCPUs (AMD EPYC).", "r²SCAN optical spectrum in VASP, 4 runs (97 to 103 atoms): 308 to 857 s each on 16 vCPUs (AMD EPYC, Intel Xeon).", "r²SCAN+rVV10 force constants in VASP, with no result: 500 s on 16 vCPUs (AMD EPYC)."]}